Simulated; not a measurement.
{"formula": "Li2Ti2(PO4)3", "space_group": "Pbcn", "property": "Bader charges", "method": {"name": "r²SCAN+U (U = 1.4 eV on Ti), with Bader's analysis of the density", "program": "our DFT code", "known_error": "In our tests on over 100 crystals, our DFT code's and VASP's mean charges of an element differed by 0.01 e in the median, and by about 0.3 e at most, in perchlorates, where our DFT code's match a calculation with all the electrons."}, "notes": ["Sites are numbered by element in the order of the structure's list, and are given only where an element's atoms differ by 0.05 e or more.", "A Bader charge is not an oxidation state: in a salt it's usually smaller, and in an alloy it also counts how the atoms share the space.", "Our own script averages the atoms' charges, and gives any maximum of the density on a bond between two like atoms of a non-metal or metalloid to those atoms.", "The remaining notes are on the crystal's structure and ground state.", "r²SCAN+U can choose the wrong magnetic order, or give one to a crystal that really has none.", "A U can give moments to a compound with one d electron that really has none, as it does the metal SrVO₃, and VO₂, whose ions really pair."], "caution": "The crystal's structure or ground state is in some doubt; see the notes after the results.", "structure": {"cell": {"a": 12.077, "b": 8.62, "c": 8.664}, "sites": [["Li", "8d", 0.1834, 0.2154, 0.2234], ["Ti", "8d", 0.1124, 0.2533, 0.5378], ["P", "4c", 0, 0.4593, 0.25], ["P", "8d", 0.1465, 0.1048, 0.896], ["O", "8d", 0.0295, 0.1543, 0.9412], ["O", "8d", 0.0658, 0.4423, 0.6364], ["O", "8d", 0.0826, 0.3528, 0.3341], ["O", "8d", 0.1568, 0.0725, 0.3945], ["O", "8d", 0.1758, 0.1665, 0.7339], ["O", "8d", 0.2269, 0.1732, 0.0158]], "relaxed_in": "r²SCAN+U (U = 1.4 eV on Ti)", "starting_structure": "a measured one from the Crystallography Open Database"}, "values": {"mean_charges_e": {"Li": 0.91, "Ti": 2.35, "P": 3.91, "O": -1.52}, "charges_of_unlike_sites_e": {"O1": -1.49, "O2": -1.48, "O3": -1.53, "O4": -1.54, "O5": -1.53, "O6": -1.55}, "mean_basin_volumes_Å3": {"Li": 3.2, "Ti": 7.4, "P": 2.8, "O": 16.2}}, "ground_state": {"method": "r²SCAN+U", "program": "our DFT code", "energy_above_hull_meV_per_atom": 0, "magnetic_order": "ferromagnetic", "kind_of_order_is_decided_in_this_method": false}, "notes_on_the_results": {"notes": ["The remaining notes are on the crystal's structure and ground state.", "The magnetic order is undecided, since the lowest states are too close to rank with confidence."]}, "run_times": {"this_property": ["Our DFT code, r²SCAN+U single point with Bader charges (76 atoms, 72 k-points, spin-polarised): 3.3 min on 16 vCPUs (AMD EPYC)."]}}